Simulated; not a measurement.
{"formula": "Y2Ta4Al3C3", "space_group": "C2/c", "property": "electric field gradients and quadrupole couplings", "method": {"name": "r²SCAN", "program": "dft", "known_error": "In our tests on 74 crystals, none a known magnet or with a U, 83 quadrupole couplings lay typically 10% from the measured ones, but small ones can be far off, and in four salts with nearly degenerate d orbitals Fe's Mössbauer splittings were mostly 1.6 to 3 times too large."}, "notes": ["The gradients are for atoms at rest. Vzz is the tensor's principal value of largest size. A coupling is the size of eQVzz/h, for the isotope's tabulated quadrupole moment Q (Stone, IAEA, INDC(NDS)-0833, 2021). A site's number counts its element's sites in the structure's order.", "Spin–orbit coupling is left out, which can move the gradients at and beside Ta. In our tests it moved some heavy elements' by next to nothing, and Bi's in Bi₂Se₃ by over half.", "The gradients are those of the magnetic state, whose order, uneven filling of the orbitals or slight distortion can give a site a gradient or an asymmetry that the structure's symmetry forbids. Where it makes a site's atoms differ, the largest is given. An NQR line leaves out the hyperfine field of that order, which would split it."], "caution": "Some of these results are doubtful; see the notes after them.", "values": {"sites": {"Y": {"Vzz_1e21_V_per_m2": 4.27, "asymmetry": 0.61}, "Ta1": {"Vzz_1e21_V_per_m2": 7.17, "asymmetry": 0.95, "isotope": "181Ta", "quadrupole_coupling_size_MHz": 550, "highest_NQR_line_MHz": 106}, "Ta2": {"Vzz_1e21_V_per_m2": 7.8, "asymmetry": 0.74, "isotope": "181Ta", "quadrupole_coupling_size_MHz": 598, "highest_NQR_line_MHz": 121}, "Al1": {"Vzz_1e21_V_per_m2": -3.3, "asymmetry": 0.25, "Vzz_axis": "at 90° to its shortest bond (to Al)", "isotope": "27Al", "quadrupole_coupling_size_MHz": 11.7, "highest_NQR_line_MHz": 3.47}, "Al2": {"Vzz_1e21_V_per_m2": -3.52, "asymmetry": 0.31, "Vzz_axis": "at 89° to its shortest bond (to Al)", "isotope": "27Al", "quadrupole_coupling_size_MHz": 12.5, "highest_NQR_line_MHz": 3.67}, "C1": {"Vzz_1e21_V_per_m2": 1.31, "asymmetry": 0.24}, "C2": {"Vzz_1e21_V_per_m2": -0.84, "asymmetry": 0.28}}}, "structure": {"cell": {"a": 9.733, "b": 5.607, "c": 14.44, "beta": 103.37}, "sites": [["Y", "8f", 0.0406, 0.0803, 0.8846], ["Ta", "8f", 0.1106, 0.4042, 0.0791], ["Ta", "8f", 0.2295, 0.4222, 0.4209], ["Al", "4e", 0, 0.425, 0.25], ["Al", "8f", 0.2463, 0.1599, 0.2518], ["C", "4c", 0.25, 0.25, 0], ["C", "8f", 0.0868, 0.2611, 0.4998]], "relaxed_in": "r²SCAN", "starting_structure": "a calculated one from the Open Quantum Materials Database"}, "ground_state": {"method": "r²SCAN", "program": "dft", "energy_above_hull_meV_per_atom": 0, "magnetic_order": "ferromagnetic", "kind_of_order_is_decided_in_this_method": false}, "notes_on_the_results": {"notes": ["By Löwdin's projections, Al1's p orbital along the axis of Vzz holds 1.03 electrons, and the two across it 0.74 each on average; Al2's p orbital along the axis of Vzz holds 1.03 electrons, and the two across it 0.74 each on average. These counts move charge from anions to cations, so they compare only between sites with like neighbours, and to about 0.03 electron. In our tests such counts followed large changes of a gradient, but not always those of about 10%.", "At Y, Ta1, Ta2, C1 and C2, a coarser mesh of k-points may change the gradient by up to a quarter, or by 0.04 × 10²¹ V/m² where it is small.", "Where the asymmetry is near 1, Vzz's sign and axis say little.", "The remaining notes are on the crystal's structure and ground state.", "The magnetic order is undecided, since a rougher run with opposed spins, which are slight within the atomic spheres, ended near or below parallel spins and wasn't followed up. DFT often gives a metal weak moments that the real one lacks, so this one's may not be real."]}, "run_times": {"this_property": ["r²SCAN single point with electric field gradients, 2 runs (24 atoms, spin-polarised): 68 s (243 k-points) and 2.5 min (576 k-points) on 16 vCPUs (AMD EPYC).", "r²SCAN single point (24 atoms, 243 k-points, spin-polarised): 84 s on 16 vCPUs (AMD EPYC).", "Together these used 81 vCPU-minutes."]}}